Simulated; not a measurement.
{"formula": "Sr2FeZrO6", "space_group": "Fm-3m", "property": "orbital make-up of the electronic states", "method": {"name": "r²SCAN+U (U = 2.5 eV on Fe), with Löwdin's projections of the states", "program": "our DFT code", "known_error": "In our tests on eleven compounds of Cr to Ni, VASP's U, which acts on other orbitals than our DFT code's, gave the d states 1 to 9 points more of the valence edge, in one made the lowest empty state another band's, and moved the d states' centre up by up to 0.4 eV and the anion's p down by up to 0.6 in the five where those were compared, while another choice of orbitals often changes a share by 10 to 60% of itself."}, "notes": ["Our DFT code projects the states on free atoms' orbitals, made orthogonal by Löwdin's method, and our own script averages over energy, so counts and shares are approximate.", "A shell's centre is the mean energy of the middle 80% of its filled states, over all its element's atoms, and its marks are the means around their 10% and 90% points. Its count includes its share of the bonds, so a formally empty shell has one too.", "What a shell has below the lowest energy that is counted, as in the 2s bands of N, O and F, is left out, so its count can be short.", "Energies are from the Fermi level, and states are counted down to −12 eV. A shell may have gaps between its marks, so its centre is a mean and needn't be a level. Weight in a distant band can pull a mark far out, and the centre too.", "The U lowers the filled states of the shell that it acts on and raises the empty ones, so these figures depend on its size.", "Densities of states are of both spins, and are converged to about 5%, except beside narrow peaks and in dips. Those at the Fermi level are averaged over about 0.1 eV, so beside a steep edge they take in its tail.", "The rest of the states lies in shells that aren't named, such as most elements' outer s, or in no orbital, as between the atoms. Most metals' empty p shells aren't projected on, so their neighbours' counts and shares take in part of that weight.", "The empty d shell of Sr is projected on for the shares, and not for the counts.", "The d shell of Sr is wide enough to take in part of the neighbours' states, so its weight at the Fermi level can be too high.", "The remaining notes are on the crystal's structure and ground state.", "r²SCAN+U can choose the wrong magnetic order, or give one to a crystal that really has none."], "caution": "The crystal's structure or ground state is in some doubt; see the notes after the results.", "structure": {"cell": {"a": 7.987}, "sites": [["Sr", "8c", 0.25, 0.25, 0.25], ["Fe", "4a", 0, 0, 0], ["Zr", "4b", 0.5, 0.5, 0.5], ["O", "24e", 0.2422, 0, 0]], "relaxed_in": "r²SCAN+U (U = 2.5 eV on Fe)", "starting_structure": "a calculated one from the Materials Project"}, "values": {"filled_shells": {"Fe 3d": {"electrons_per_atom": 5.6, "centre_eV": -6.11, "lower_mark_eV": -7.0, "upper_mark_eV": -2.4}, "Zr 4d": {"electrons_per_atom": 1.9, "centre_eV": -3.75, "lower_mark_eV": -5.4, "upper_mark_eV": -2.1}, "O 2p": {"electrons_per_atom": 5.1, "centre_eV": -2.72, "lower_mark_eV": -4.9, "upper_mark_eV": -1.1}}, "states_at_the_fermi_level_per_eV_per_atom": 0.13, "mean_states_per_eV_per_atom_in_ranges_from_the_fermi_level": {"−1.5 to 0 eV": 0.42, "−0.3 to 0 eV": 0.13, "0 to 0.3 eV": 0.17, "0 to 1.5 eV": 0.067}, "shares_at_the_fermi_level_percent": {"O 2p": 68, "Fe 3d": 22, "Zr 4d": 3, "the rest": 6}, "states_at_the_fermi_level_per_eV_per_atom_of_its_element": {"Sr 4d": 0.002, "Fe 3d": 0.3, "Zr 4d": 0.041, "O 2p": 0.15}}, "ground_state": {"method": "r²SCAN+U", "program": "our DFT code", "energy_above_hull_meV_per_atom": 53, "magnetic_order": "antiferromagnetic"}, "notes_on_the_results": {"notes": ["Within 1.5 eV of the Fermi level the density of states, per eV and atom and averaged over about 0.1 eV, is highest (1.17) at the lower end of that range. Unaveraged, it is under 0.002, as in a gap or a very light band, from about +0.58 to +1.63 eV.", "The remaining notes are on the crystal's structure and ground state.", "The Fe ions lie on a symmetry axis and, by a rough count from the net moment, may have their d level partly filled, and no run started from a Jahn–Teller distortion that alternates from ion to ion. So r²SCAN+U could have missed a gap that needs such a distortion, or an order of the orbitals or charges.", "The electrons with a U may settle in several states, and this is the lowest that a search found in this cell.", "The crystal comes out as a metal with its U, which suits insulators: a U favours moments, and an order of charges or orbitals that would open a gap can be missed."]}, "run_times": {"this_property": ["Our DFT code, r²SCAN+U single point with density of states, 2 runs (20 atoms, 245 k-points, 1,296-point k-mesh for the density of states, spin-polarised): 69 to 81 s each on 16 vCPUs (AMD EPYC).", "Of these, the runs added for the analysis of the shells (methods run: r²SCAN+U) used 18 vCPU-minutes.", "Of these, the runs added for the analysis of the Fermi level (methods run: r²SCAN+U) used 22 vCPU-minutes.", "A calculation may also rest on runs that weren't added for it."]}}